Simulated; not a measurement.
{"formula": "RuGe", "space_group": "P2_13", "property": "relaxed structure and ground state", "method": {"name": "HSEsol", "program": "dft", "in_general": "The crystal is relaxed with density functional theory in a plane-wave PAW code, using HSEsol, a hybrid of PBEsol with a quarter of exact exchange at short range, with spin. DFT starts from a learned potential's guess (PET-MAD or PET-OMat) where that lies near the starting structure, and from the starting structure too where the guess goes far. A few collinear magnetic orders are tried wherever a moment survives, and the relaxation keeps the starting symmetry unless such an order lowers it. All this is at 0 K, for perfectly ordered crystals, without zero-point energy, spin–orbit coupling, a Hubbard U or long-range dispersion forces. Here r²SCAN relaxes each crystal first and searches its magnetic orders. HSEsol then relaxes it again on a coarser k-mesh, and its energy is corrected to the usual mesh by the change that r²SCAN shows between the two. In HSE06, where we tested it, that leaves an error of about 2 meV per atom in an insulator, and up to 20 in a metal. Where both functionals give a crystal no moments and a gap of over 0.15 eV, and r²SCAN shows that the coarser mesh displaces its structure, that is corrected in the same way.", "caveats": ["HSEsol keeps HSE06's screening length, which HSE06's authors chose partly by its agreement with 13 solids' measured band gaps, and this crystal may have been among them."]}, "structure": {"cell": {"a": 4.792}, "sites": [["Ru", "4a", 0.371, 0.371, 0.371], ["Ge", "4a", 0.663, 0.663, 0.663]], "relaxed_in": "HSEsol", "starting_structure": "a calculated one from the Materials Project", "before_relaxation": {"space_group": "P2_13", "cell": {"a": 4.857}, "sites": [["Ru", "4a", 0.3725, 0.3725, 0.3725], ["Ge", "4a", 0.664, 0.664, 0.664]]}}, "values": {"volume_Å3_per_atom": 13.75, "density_g_per_cm3": 10.49, "formation_energy_eV_per_atom": -0.484, "band_gap_eV": 0.6, "least_direct_gap_eV": 0.7, "magnetic_order": "none"}, "notes_on_the_results": {"notes": ["Relaxed RuGe: space group P2_13, 8 atoms in the primitive cell, 13.75 Å³ per atom, 10.49 g/cm³", "Neighbours: Ru has 7 Ge (1 at 2.42, 3 at 2.45 and 3 at 2.75 Å) and 6 Ru at 2.93 Å. Ge has 7 Ru (1 at 2.42, 3 at 2.45 and 3 at 2.75 Å). The shortest Ge–Ge distance is 2.98 Å.", "Formation energy: −0.484 eV per atom, from hcp Ru (space group P6_3/mmc) and Ge (space group Fd-3m).", "Magnetism: no moments. No lower state with moments came from a search in r²SCAN, or from a start with high spins in HSEsol.", "r²SCAN had relaxed the crystal to 14.30 Å³ per atom.", "Band gap (HSEsol): 0.60 eV, indirect, from a point near k = (0.25, 0, 0) to a point near k = (0.34, 0.18, 0). At their nearest, the two edges' k-points lie 0.27 Å⁻¹ apart. The least direct gap is 0.70 eV, at a point near k = (0.34, 0.02, 0). On this structure r²SCAN's gap is 0.19 eV, and its least direct gap is 0.31 eV. Here k is in the reciprocal axes of the conventional cell."]}, "run_times": {"this_calculation": ["r²SCAN single point, 6 runs (8 atoms): from 3 s (5×5×5 k-mesh, spin-polarised, light settings) to 12 s (432 k-points) on 4 vCPUs, summing to 39 s.", "r²SCAN relaxation (8 atoms, 250 k-points, 5 steps): 16 s on 4 vCPUs (Intel Xeon Platinum 8259CL).", "HSEsol single point, 3 runs (8 atoms, 5×5×5 k-mesh): from 24 s to 48 s (spin-polarised) on 16 vCPUs (AMD EPYC), summing to 1.9 min.", "HSEsol relaxation (8 atoms, 5×5×5 k-mesh, 5 steps): 2.0 min on 16 vCPUs (Intel Xeon).", "r²SCAN single point with band energies, 3 runs (8 atoms, 250 k-points): from 6 s (bands at 37 k-points) to 9 s (bands at 71 k-points) on 4 vCPUs (AMD EPYC), summing to 22 s.", "HSEsol single point with band energies, 2 runs (8 atoms, 128 k-points): 38 s (bands at 5 k-points) and 1.9 min (bands at 9 k-points) on 16 vCPUs.", "Together these used 1.8 vCPU-hours."]}}